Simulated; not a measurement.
{"formula": "Rb3MnGe2Br9", "space_group": "P-3m1", "property": "magnetic ground state among collinear orders", "method": {"name": "r²SCAN+U+rVV10 (U = 1.7 eV on Mn)", "program": "dft", "known_error": "On oxides and halides with a U in our tests, it told rightly whether a magnet has a net moment or is an antiferromagnet in 158 of 184, missed measured ordered moments by 0.3 μB on average, and gave an order to 10 of 11 that really have none. Its competing phases and elements may have used any of our builds. Put on one zero, their energies agreed within 0.13 meV per atom in nine of ten, but about one magnetic run in fifty ended in another state."}, "notes": ["The moments are spins alone, and a site's is that within a sphere whose radius is about 0.4 of its atom's shortest bond.", "In our tests on five chlorides and bromides, the gap in r²SCAN with a U was up to 1.5 eV too narrow."], "caution": "Some of these results are doubtful; see the notes after them.", "structure": {"cell": {"a": 7.665, "c": 9.388}, "sites": [["Rb", "1a", 0, 0, 0], ["Rb", "2d", "1/3", "2/3", 0.3387], ["Mn", "1b", 0, 0, 0.5], ["Ge", "2d", "1/3", "2/3", 0.8324], ["Br", "3e", 0.5, 0, 0], ["Br", "6i", 0.1635, 0.8365, 0.6633]], "relaxed_in": "r²SCAN+U+rVV10 (U = 1.7 eV on Mn)", "starting_structure": "a calculated one from the Alexandria database"}, "values": {"magnetic_order": "antiferromagnetic", "kind_of_order_is_decided_in_this_method": true, "net_moment_μB_per_formula_unit": 0.0, "site_moments_μB": {"Mn": [4.5, -4.5]}, "list_of_orders": [{"order": "the ground state's order (spins opposed in none of the Mn–Mn pairs at 7.67 Å and all at 9.39 Å)", "energy_meV_per_magnetic_atom": -10.2}, {"order": "spins opposed in 2/3 of the Mn–Mn pairs at 7.67 Å and none at 9.39 Å", "energy_meV_per_magnetic_atom": -4.0}, {"order": "spins opposed in 2/3 of the Mn–Mn pairs at 7.67 Å and all at 9.39 Å", "energy_meV_per_magnetic_atom": -1.1}, {"order": "parallel spins", "energy_meV_per_magnetic_atom": 0}]}, "ground_state": {"method": "r²SCAN+U+rVV10", "program": "dft", "energy_above_hull_meV_per_atom": 33}, "notes_on_the_results": {"notes": ["By their coarse meshes of k-points, the list's energies can be several meV off.", "Spins are parallel out to 7.67 Å, and opposed in all of the Mn–Mn pairs at 9.39 Å and in all at 12.12 Å. The spins form alternating (001) layers, 9.4 Å apart. With its spins parallel, the net moment is 5.00 μB per formula unit, which counts the spin outside the spheres too.", "This is the lowest state found from four collinear starts. The list's distances and energies, per Mn, are from rougher runs with fewer k-points, on the structure relaxed from parallel spins. With the full k-points, and relaxed only where that promised a gain, this state lies 1.7 meV per Mn below parallel spins. Relaxing this order promised next to no gain, so its structure is the one to which the parallel start relaxed."]}}